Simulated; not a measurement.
{"formula": "RaSrMnWO6", "space_group": "F-43m", "property": "refractive index and optical absorption", "method": {"name": "r²SCAN+U by independent particles, moved to HSE06's gap, without excitons, local fields, phonons or spin–orbit coupling", "program": "dft", "known_error": "We have no test on magnets, and in our tests on 54 other crystals with direct gaps over 1.2 eV, it missed the refractive index measured below the gap by 3% on average."}, "notes": ["In a magnet one shift for all transitions is crude, and those within an ion's own shell, which colour many such crystals, are missing. If p, d or f levels of W form a band edge, spin–orbit coupling mixes them, which can brighten a weak or forbidden transition, though not one that parity forbids, and can shrink the spread between polarisations.", "The onsets share the error of HSE06's gap. In our tests on 44 magnetic insulators of 3d metals, HSE06 missed the measured gap, mostly an edge of absorption, by 0.7 eV on average, and was usually too wide.", "The remaining notes are on the crystal's structure and ground state.", "Nearly all the compounds of Ra from which the hull is built are copies of like elements' compounds, so a missing competing phase is likelier than usual.", "In our tests on oxides of divalent Mn or Ni, the gap in r²SCAN with a U was mostly too narrow, by up to 1.8 eV.", "r²SCAN+U can choose the wrong magnetic order, or give one to a crystal that really has none."], "caution": "Some of these results are doubtful; see the notes after them.", "values": {"refractive_index_at_long_wavelengths": 2.12, "electronic_permittivity": 4.48, "refractive_index_at_589_nm": 2.18, "abbe_number": 23, "onset_of_direct_absorption_at_1_per_μm_eV": 3.4, "onset_above_band_gap_eV": 0.18, "onset_of_direct_absorption_at_10_per_μm_eV": 4.73, "direct_absorption_at_589_nm_per_μm": 0, "efficiency_of_an_ideal_solar_cell_0.5_μm_thick_by_direct_absorption_percent": 1.7}, "structure": {"cell": {"a": 8.204}, "sites": [["Ra", "4a", 0, 0, 0], ["Sr", "4b", 0.5, 0.5, 0.5], ["Mn", "4c", 0.25, 0.25, 0.25], ["W", "4d", 0.75, 0.75, 0.75], ["O", "24g", 0.5152, 0.25, 0.25]], "relaxed_in": "r²SCAN+U (U = 1.7 eV on Mn and 3 eV on W)", "starting_structure": "a guess, made by putting other elements into another crystal's structure, with its cell estimated from like compounds, by learned potentials and a fit to DFT's volumes"}, "ground_state": {"method": "r²SCAN+U", "program": "dft", "energy_above_hull_meV_per_atom": 29, "magnetic_order": "antiferromagnetic"}, "notes_on_the_results": {"notes": ["Every transition is moved up by 0.85 eV, which makes the least direct gap 3.23 eV, as in HSE06. That is also its band gap.", "The transition across r²SCAN+U's least direct gap is forbidden or nearly so: its Kane energy 2|p|²/m is under 0.01 eV. The first transition at that point whose mean Kane energy is 1 eV or more lies 1.99 eV higher.", "Some polarisation reaches 1 per μm at 3.39 eV, and at 3.48 eV all of them do, a spread of 0.09 eV.", "Up to 10 eV, the mean ε₂, smoothed by 0.1 eV, has 5 peaks, of which the lowest in energy and the most prominent are 0.59 at 3.8 eV, 8.7 at 6.0 eV, 3.2 at 7.0 eV and 4.6 at 9.4 eV.", "The order of its spins splits polarisations that the given structure makes alike, so the spread of the onsets is unsure, and the birefringence may owe something to that order."]}, "run_times": {"this_property": ["HSE06 single point with band energies (20 atoms, 36 k-points, bands at 2 k-points, spin-polarised): 76 s on 32 vCPUs (Intel Xeon).", "r²SCAN+U single point with independent-particle optics, 2 runs (20 atoms, 256 k-points, spin-polarised): 80 s (1 k-point for the optics, 69 empty bands) and 8.2 min (100 empty bands, k·p interpolation between the k-points) on 16 vCPUs.", "Together these used 3.2 vCPU-hours."]}}